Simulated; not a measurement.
{"formula": "Na3BeAlSi2O8", "space_group": "P2_12_12", "property": "Seebeck coefficient against doping and temperature", "of": {"carriers": "electrons"}, "method": {"name": "Boltzmann equation at a constant relaxation time, on r²SCAN's bands with spin–orbit coupling", "program": "The DFT code and BoltzTraP2 26.3.1", "known_error": "In our only tests with gaps over 1 eV in r²SCAN, on three oxides and TiCoSb, whose gaps reach 2.2 eV, it fell short of all 14 measured coefficients, typically by a third."}, "notes": ["BoltzTraP2 interpolated the bands from 151 k-points that symmetry leaves distinct, and misses further points near the edges by about 1 meV.", "Each mass is that of one parabolic band with as many electrons and the same conductivity or Seebeck coefficient.", "The values without an axis are for grains of all orientations side by side.", "While one sign of carrier conducts, the coefficient depends on how the relaxation time changes with energy, and not on its length. The second set of values has scattering in proportion to the density of states, which in doped crystals missed measurements by more, nearly always falling short, and sometimes had the wrong sign.", "The highest power factor is sought among the dopings of 10¹⁷ to 10²¹ per cm³ that give the coefficient the carriers' own sign, and leave the Fermi level within 0.5 eV of the gap.", "Doping only moves the Fermi level in the static crystal's bands, which is crude at 10²¹ per cm³. Phonon drag and polarons are left out, and whether the crystal can be so doped or so heated isn't calculated.", "The remaining notes are on the crystal's structure and ground state.", "The gap in r²SCAN is typically 20 to 30% too narrow, by our tests."], "caution": "Some of these results are doubtful; see the notes after them.", "structure": {"cell": {"a": 6.843, "b": 7.173, "c": 7.282}, "sites": [["Na", "2a", 0, 0, 0.0332], ["Na", "4c", 0.2488, 0.213, 0.6765], ["Be", "2a", 0, 0, 0.4319], ["Al", "2b", 0, 0.5, 0.9648], ["Si", "4c", 0.2359, 0.8025, 0.7402], ["O", "4c", 0.0438, 0.6975, 0.8291], ["O", "4c", 0.0822, 0.1638, 0.2928], ["O", "4c", 0.174, 0.914, 0.5573], ["O", "4c", 0.2036, 0.4607, 0.1048]], "relaxed_in": "r²SCAN", "starting_structure": "a calculated one from the Materials Project"}, "values": {"net_doping_per_cm3": [1e+18, 1e+19, 1e+20, 1e+21], "seebeck_coefficient_microvolt_per_K": {"300 K": [-403, -213, -68, null], "600 K": [-493, -298, -124, null], "900 K": [-547, -350, -166, null]}, "seebeck_coefficient_with_scattering_by_density_of_states_microvolt_per_K": {"300 K": [-354, -170, -45, null], "600 K": [-445, -252, -88, null], "900 K": [-498, -302, -124, null]}, "seebeck_coefficient_by_axis_microvolt_per_K": {"a": {"300 K": [-403, -213, -68, null], "600 K": [-493, -298, -124, null], "900 K": [-547, -350, -166, null]}, "b": {"300 K": [-404, -213, -68, null], "600 K": [-493, -298, -124, null], "900 K": [-547, -350, -166, null]}, "c": {"300 K": [-403, -212, -68, null], "600 K": [-493, -298, -124, null], "900 K": [-546, -350, -166, null]}}, "conductivity_over_relaxation_time_1e18_per_ohm_m_s": {"300 K": [0.056, 0.56, 5.4, null], "600 K": [0.055, 0.55, 5.3, null], "900 K": [0.054, 0.53, 5.2, null]}, "conductivity_over_relaxation_time_by_axis_1e18_per_ohm_m_s": {"a": {"300 K": [0.057, 0.57, 5.5, null], "600 K": [0.056, 0.56, 5.5, null], "900 K": [0.055, 0.55, 5.4, null]}, "b": {"300 K": [0.056, 0.56, 5.4, null], "600 K": [0.055, 0.54, 5.3, null], "900 K": [0.053, 0.53, 5.2, null]}, "c": {"300 K": [0.055, 0.55, 5.3, null], "600 K": [0.054, 0.53, 5.2, null], "900 K": [0.052, 0.52, 5.1, null]}}, "fermi_level_above_the_conduction_band_bottom_eV": {"300 K": [-0.06, 0.01, 0.15, null], "600 K": [-0.17, -0.04, 0.14, null], "900 K": [-0.3, -0.12, 0.11, null]}, "conductivity_mass_in_electron_masses": {"300 K": [0.5, 0.51, 0.52, null], "600 K": [0.51, 0.52, 0.53, null], "900 K": [0.53, 0.53, 0.54, null]}, "seebeck_mass_in_electron_masses": {"300 K": [0.5, 0.5, 0.5, null], "600 K": [0.5, 0.5, 0.51, null], "900 K": [0.5, 0.5, 0.51, null]}, "highest_power_factor_over_relaxation_time_1e10_W_per_m_K2_s": {"300 K": 2.9, "600 K": 8.2, "900 K": 15}, "doping_at_that_power_factor_per_cm3": {"300 K": 3e+19, "600 K": 9e+19, "900 K": 2e+20}, "seebeck_coefficient_at_that_power_factor_microvolt_per_K": {"300 K": -130, "600 K": -131, "900 K": -134}, "gap_of_these_bands_eV": 5.08}, "ground_state": {"method": "r²SCAN", "program": "dft", "energy_above_hull_meV_per_atom": 0, "magnetic_order": "none"}, "notes_on_the_results": {"notes": ["The bands have a gap of 5.08 eV, against a gap of 5.08 eV without spin–orbit coupling.", "Within 0.3 eV of their bottom, the conduction bands have minima at Γ (one valley).", "A null Seebeck coefficient at one doping is where the Fermi level would lie over 0.5 eV beyond the gap, which wasn't calculated."]}, "run_times": {"this_property": ["r²SCAN+SOC single point with band energies, 3 runs (30 atoms, 36 k-points): from 27 s (bands at 23 k-points) to 2.2 min (bands at 126 k-points) on 16 vCPUs (AMD EPYC), summing to 3.3 min.", "BoltzTraP2, band interpolation and Boltzmann transport (30 atoms, 28 bands, 151 irreducible k-points): 7 s on 4 vCPUs (AMD EPYC).", "BoltzTraP2, band interpolation and search for valleys (30 atoms, 28 bands, 151 irreducible k-points): 3 s on 4 vCPUs (AMD EPYC).", "Together these used 54 vCPU-minutes."]}}